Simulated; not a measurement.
{"formula": "TlHgGaF6", "space_group": "P312", "property": "point defect", "of": {"defect": "F vacancy"}, "method": {"name": "HSE06 supercell at one k-point, with the atoms held where r²SCAN left them after a search in PBEsol, and corrected for its size", "program": "VASP 6.6.1, with our DFT code for the band gap and the permittivities, and pydefect 0.10.1 for the correction", "known_error": "Seven anion vacancies' levels were 0.5 eV from measured ones on average."}, "notes": ["Charges from +1 to −1 were calculated, in a supercell of 54 atoms whose images lie 9.9 Å apart. There, at one mean-value k-point, away from Γ, VASP relaxed eight defect structures with PBEsol, and then, with r²SCAN, the best at each charge that the defect held. A relaxation stops, often at its first step in the second functional, once it is predicted to gain under 4 meV more in the first or 8 meV in the second, and that gain is counted. One that runs out of steps may have up to 50 meV left. The size correction (after Kumagai and Oba) uses a static permittivity of 8.3 to 15.1 by axis.", "Only the nearest neighbours are listed, so longer bonds may be left out.", "In such a compound of Tl, HSE06's gap may be too wide as well as too narrow, and the levels' depths err with it.", "The remaining notes are on the crystal's structure and ground state.", "Without spin–orbit coupling, the gap in r²SCAN of a halide of Tl or Pb is typically about 10% too narrow."], "caution": "Some of these results are doubtful; see the notes after them.", "structure": {"cell": {"a": 5.726, "c": 5.65}, "sites": [["Tl", "1a", 0, 0, 0], ["Hg", "1d", "1/3", "2/3", 0.5], ["Ga", "1f", "2/3", "1/3", 0.5], ["F", "6l", 0.4016, 0.0525, 0.6914]], "relaxed_in": "r²SCAN", "starting_structure": "a calculated one from the Alexandria database"}, "values": {"host_band_gap_eV": 3.89, "stable_charges": null, "transition_levels": [{"charges": "+1/-1", "above_valence_band_eV": null, "below_conduction_band_eV": null}]}, "ground_state": {"method": "r²SCAN", "program": "our DFT code", "energy_above_hull_meV_per_atom": 36, "magnetic_order": "none"}, "notes_on_the_results": {"notes": ["VASP then ran HSE06 on three of the defect's structures and on the perfect cell, with the atoms held. Those are the states that were stable in r²SCAN or might become so, and the hybrid hasn't tested any other charge. The valence-band top is the perfect cell's highest level, moved by r²SCAN's step from its k-point to the true top, and the gap of 3.9 eV is HSE06's by our DFT code. These values leave out spin–orbit coupling, which narrows the ground state's gap by 0.03 eV.", "The study in r²SCAN has these doubts. At a charge of −1, but for the move of the conduction-band bottom to HSE06's, electrons are bound hardly more deeply than in the perfect crystal, if at all, and may lie on the host. So that charge isn't counted. Whether a charge more negative than +1 is stable isn't known, since that turns on an energy that this method can't give. The hybrid ran only on its structures, so a level beside a charge of −1 isn't settled here either.", "As the Fermi level rises through the gap, the defect's charge seems to go from +1 to −1. (+1/−1) isn't settled, and came out 2.45 eV above the valence-band top and 1.45 eV below the conduction-band bottom. It takes more than one electron at once (negative U), and there the charge 0 lies 0.22 eV higher.", "Counting from the valence-band top, the study from r²SCAN's energies, in the same gap, has (+1/−1) at 2.28 eV. Not all of that study's levels are settled.", "At a charge of +1, its nearest Ga (at first 1.90 Å away) moves about 0.35 Å outwards, and its nearest Hg (at first 2.31 Å away) moves about 0.3 Å outwards. At a charge of −1, one Hg atom nearby moves 1.2 Å towards the site, and then has 4 F at 2.49 to 2.99 Å and 1 Ga at 2.64 Å."]}, "run_times": {"this_property": ["Our DFT code, r²SCAN single point (9 atoms, 7×7×7 k-mesh): 8 s on 4 vCPUs (AMD EPYC).", "Our DFT code, HSE06 single point with band energies (9 atoms, 4×4×4 k-mesh, bands at 1 k-point): 15 s on 16 vCPUs (AMD EPYC).", "Our DFT code, r²SCAN single point with band energies (9 atoms, 5×5×5 k-mesh, bands at 4 k-points): 5 s on 4 vCPUs (AMD EPYC).", "Our DFT code, r²SCAN DFPT Γ-point phonons, permittivity and Born charges with their ground state (9 atoms, 4×4×4 k-mesh, further k-points of its own for the field's response): 11 s on 16 vCPUs (AMD EPYC).", "pydefect, finite-size charge corrections, 9 runs: 2 to 3 s each on 4 vCPUs (AMD EPYC), summing to 22 s.", "Its runs, timed or not, include those on the perfect crystal, and the semilocal search for the defect's structures."]}}